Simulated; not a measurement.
{"formula": "BaSn3I8", "space_group": "R-3m", "property": "Mössbauer parameters", "of": {"nucleus": "119Sn"}, "method": {"name": "r²SCAN+rVV10", "program": "dft", "known_error": "In our tests its isomer shifts missed 27 measured ones by 0.12 mm/s on average, and its splittings were typically a quarter off, and too large for tin(II)."}, "notes": ["The parameters are for atoms at rest. Velocities are for the γ ray of 23.87 keV. The splitting has the sign of eQVzz, for the excited level's tabulated quadrupole moment Q of −132 mb (Stone, IAEA, INDC(NDS)-0833, 2021).", "The isomer shift is against CaSnO₃ or SnO₂, from the density at the nucleus by a straight line that is fitted to the measured shifts of 27 sites. How well it ranks similar crystals hasn't been tested.", "Spin–orbit coupling is left out, which can move the gradients at and beside Sn and I. In our tests it moved some heavy elements' by next to nothing, and Bi's in Bi₂Se₃ by over half.", "The remaining notes are on the crystal's structure and ground state.", "The gap of a halide in r²SCAN+rVV10 is typically 25 to 35% too narrow, by our tests.", "With spin–orbit coupling a gap in r²SCAN+rVV10 is usually too narrow, so it needn't be nearer the real one than the gap without."], "structure": {"cell": {"a": 9.286, "c": 21.026}, "sites": [["Ba", "3a", 0, 0, 0], ["Sn", "9e", 0.5, 0, 0], ["I", "6c", 0, 0, 0.2476], ["I", "18h", 0.1563, 0.8437, 0.5789]], "relaxed_in": "r²SCAN+rVV10", "starting_structure": "a calculated one from the Alexandria database"}, "values": {"sites": {"Sn": {"isomer_shift_mm_per_s": 4.06, "quadrupole_splitting_mm_per_s": -0.16, "Vzz_1e21_V_per_m2": 1.88, "asymmetry": 0.38, "Vzz_axis": "at 79° to its shortest bond (to I)"}}}, "ground_state": {"method": "r²SCAN+rVV10", "program": "dft", "energy_above_hull_meV_per_atom": 39, "magnetic_order": "none"}, "notes_on_the_results": {"notes": ["By Löwdin's projections, Sn's valence shell holds 1.98 s and 1.65 p electrons, of which the p orbital along the axis of Vzz holds 0.53 electrons, and the two across it 0.56 each on average. These counts move charge from anions to cations, so they compare only between sites with like neighbours, and to about 0.03 electron. In our tests an imbalance of under 0.2 electron followed the gradient poorly. In a few test crystals an s electron was worth about +3.6 mm/s of shift, and a p electron −0.4."]}, "run_times": {"this_property": ["r²SCAN+rVV10 single point with electric field gradients (12 atoms, 80 k-points): 30 s on 4 vCPUs (Intel Xeon).", "r²SCAN+rVV10 single point (12 atoms, 80 k-points): 43 s on 4 vCPUs (Intel Xeon).", "Together these used 4.9 vCPU-minutes."]}}